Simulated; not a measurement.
{"formula": "KHI", "space_group": "R3m", "property": "effective masses", "method": {"name": "r²SCAN+rVV10 without spin–orbit coupling or phonons, as the bare bands' conductivity masses, averaged over each edge's carriers at 300 K", "program": "The DFT code and BoltzTraP2 26.3.1", "known_error": "In our tests against HSE06 with spin–orbit coupling, r²SCAN's mean masses were 8% off for the electrons of 12 semiconductors and 13% off for the holes of nine, which were mostly too light."}, "notes": ["A carrier's mass is the harmonic mean over directions.", "The distance to the next band is the least at one k-point, among the states within 0.1 eV of the edge.", "Spin–orbit coupling on its heavy atoms can change the masses markedly.", "Spin–orbit coupling splits a degenerate valence top, and can make the holes' density-of-states mass lighter.", "Coordinates of k are in the reciprocal axes of the conventional cell.", "The remaining notes are on the crystal's structure and ground state.", "The gap in r²SCAN+rVV10 is typically 20 to 30% too narrow, by our tests.", "With spin–orbit coupling a gap in r²SCAN+rVV10 is usually too narrow, so it needn't be nearer the real one than the gap without."], "values": {"electron_mass_mₑ": 0.59, "electron_masses_by_direction_mₑ": {"in the ab plane": 0.45, "along c": 1.6}, "electron_density_of_states_mass_mₑ": 0.67, "effective_density_of_conduction_states_at_300_K_per_cm3": 1.4e+19, "conduction_bottom_at": "zone-boundary point k = (0, 0, 1.5)", "distance_to_the_next_conduction_band_eV": 0.75, "hole_mass_mₑ": 2.3, "hole_masses_by_direction_mₑ": {"in the ab plane": 2.1, "along c": 2.7}, "hole_density_of_states_mass_mₑ": 4.2, "effective_density_of_valence_states_at_300_K_per_cm3": 2.1e+20, "valence_top_at": "zone-boundary point k = (0, 0, 1.5)", "distance_to_the_next_valence_band_eV": 0.0}, "structure": {"cell": {"a": 4.875, "c": 25.907}, "sites": [["K", "3a", 0, 0, 0], ["K", "3a", 0, 0, 0.1683], ["H", "3a", 0, 0, 0.3214], ["H", "3a", 0, 0, 0.3503], ["I", "3a", 0, 0, 0.5817], ["I", "3a", 0, 0, 0.754]], "relaxed_in": "r²SCAN+rVV10", "starting_structure": "a calculated one from the Alexandria database"}, "ground_state": {"method": "r²SCAN+rVV10", "program": "dft", "energy_above_hull_meV_per_atom": 7, "magnetic_order": "none"}, "notes_on_the_results": {"notes": ["Two bands meet at the valence top, to within 5 meV."]}, "run_times": {"this_property": ["r²SCAN+rVV10 single point with band energies (6 atoms, 50 k-points, bands at 42 k-points): 9 s on 4 vCPUs (Intel Xeon).", "r²SCAN+rVV10 single point with band energies, 4 runs (6 atoms, 50 k-points): from 6 s (bands at 183 k-points) to 13 s (bands at 320 k-points) on 16 vCPUs (Intel Xeon), summing to 38 s.", "BoltzTraP2, band interpolation and Boltzmann transport (6 atoms, 6 bands, 454 irreducible k-points): 6 s on 4 vCPUs (AMD EPYC).", "Together these used 11 vCPU-minutes."]}}